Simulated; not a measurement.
{"formula": "Cd2SnSiP4", "space_group": "I-4", "property": "point defect", "of": {"defect": "Li on Cd's site", "site": ["Cd", "2c", 0, 0.5, 0.25]}, "method": {"name": "HSE06 supercell at one k-point, with the atoms held where r²SCAN left them after a search in PBEsol, and corrected for its size", "program": "VASP 6.6.1, with our DFT code for the band gap and the permittivities, and pydefect 0.10.1 for the correction", "known_error": "Only two deep acceptors' levels were checked, which were 0.06 and 0.13 eV deeper than measured."}, "notes": ["Charges from +1 to −1 were calculated, in a supercell of 48 atoms whose images lie 10.7 Å apart. There, at one mean-value k-point, away from Γ, VASP relaxed eleven defect structures with PBEsol, and then, with r²SCAN, the best at each charge that the defect held. A relaxation stops, often at its first step in the second functional, once it is predicted to gain under 4 meV more in the first or 8 meV in the second, and that gain is counted. One that runs out of steps may have up to 50 meV left. The size correction (after Kumagai and Oba) uses a static permittivity of 12.7 to 13.0 by axis. Of two sites it is on the one that is lowest at a charge of −1, by 0.09 eV in PBEsol. Its other charges were started only there, and on another site its levels may differ.", "VASP then ran HSE06 on three of the defect's structures and on the perfect cell, with the atoms held. Those are the states that were stable in r²SCAN or might become so, and the hybrid hasn't tested any other charge. The valence-band top is the perfect cell's highest level, moved by r²SCAN's step from its k-point to the true top, and the gap of 2.0 eV is HSE06's by our DFT code. These values leave out spin–orbit coupling, which hardly changes the ground state's gap.", "Only the nearest neighbours are listed, so longer bonds may be left out.", "A shallow level's depth isn't the hybrid's own, since the model takes its mass and permittivity from the study in r²SCAN.", "The remaining notes are on the crystal's structure and ground state.", "The gap in r²SCAN is typically 20 to 30% too narrow, by our tests."], "caution": "Some of these results are doubtful; see the notes after them.", "structure": {"cell": {"a": 5.81, "c": 11.054}, "sites": [["Cd", "2a", 0, 0, 0], ["Cd", "2c", 0, 0.5, 0.25], ["Sn", "2b", 0, 0, 0.5], ["Si", "2d", 0, 0.5, 0.75], ["P", "8g", 0.2231, 0.2709, 0.6338]], "relaxed_in": "r²SCAN", "starting_structure": "a calculated one, made by putting other elements into a structure from the Materials Project or the Crystallography Open Database and relaxing it with the learned potential PET-OMat"}, "values": {"host_band_gap_eV": 1.95, "stable_charges": [0, -1], "transition_levels": [{"charges": "0/-1", "above_valence_band_eV": 0.03, "below_conduction_band_eV": 1.92, "kind": "shallow acceptor"}]}, "ground_state": {"method": "r²SCAN", "program": "our DFT code", "energy_above_hull_meV_per_atom": 4, "magnetic_order": "none"}, "notes_on_the_results": {"notes": ["As the Fermi level rises through the gap, the defect's charge goes from 0 to −1. (0/−1) is shallow: no deeper state of its hole was found, and a hydrogen-like model with a calculated band mass of 0.4 free-electron masses binds it by roughly 0.033 eV. No positive state was found to be stable in the gap (though the crossing (+1/−1) lies only 0.18 eV inside the valence band).", "Counting from the valence-band top, the study from r²SCAN's energies, in the same gap, has (0/−1) shallow, about 0.033 eV from the valence-band top by a hydrogen-like model.", "At a charge of −1, it has 4 P at 2.51 Å, where Cd had 4 P at 2.59 Å.", "In HSE06 some of the charge is in a band at a charge of 0, so that state is left out.", "These further numbers aren't settled. A state at a charge of 0 isn't counted, since some of the charge is in a band. If it is counted, then by HSE06's own states, at +1, 0 and −1, (0/−1) lies 0.09 eV above the valence-band top. The energy of so spread a hole depends on the cell. At its one k-point, the perfect crystal's highest filled level lies 0.22 eV below the valence-band top, and the hole gains up to 0.12 eV by exchange with itself."]}, "run_times": {"this_property": ["Our DFT code, r²SCAN single point (8 atoms, 4×4×4 k-mesh): 9 s on 4 vCPUs (AMD EPYC).", "Our DFT code, HSE06 single point with band energies (8 atoms, 4×4×4 k-mesh, bands at 2 k-points): 47 s on 16 vCPUs (AMD EPYC).", "Our DFT code, r²SCAN single point with band energies (8 atoms, 5×5×5 k-mesh, bands at 4 k-points): 9 s on 4 vCPUs (AMD EPYC).", "Our DFT code, r²SCAN DFPT Γ-point phonons, permittivity and Born charges with their ground state (8 atoms, 75 k-points, 7×7×7 k-mesh for the density and further k-points of its own for the field's response): 45 s on 16 vCPUs (AMD EPYC).", "pydefect, finite-size charge corrections, 12 runs: 2 to 3 s each on 4 vCPUs (AMD EPYC), summing to 34 s.", "Its runs, timed or not, include those on the perfect crystal, and the semilocal search for the defect's structures."]}}